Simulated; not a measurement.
{"formula": "Li2Cu5Si4O14", "space_group": "P-1", "property": "a calculation that gave no result", "of": {"calculation": "magnetocrystalline anisotropy", "settings": {"functional": "r2SCAN", "self-consistent": false}}, "method": {"name": "magnetocrystalline anisotropy, for the crystal as relaxed in r²SCAN+U (U = 3 eV on Cu)", "program": "dft"}, "notes": ["The remaining notes are on the crystal's structure and ground state.", "In our tests on ten oxides and oxychlorides of divalent Cu, the gap in r²SCAN with a U missed measured ones by 0.4 eV on average, and was from 1.0 too narrow to 0.4 too wide.", "r²SCAN+U can choose the wrong magnetic order, or give one to a crystal that really has none."], "structure": {"cell": {"a": 5.442, "b": 7.402, "c": 7.756, "alpha": 114.7, "beta": 90.5, "gamma": 105.95}, "sites": [["Li", "2i", 0.234, 0.1094, 0.4495], ["Cu", "1a", 0, 0, 0], ["Cu", "2i", 0.0804, 0.3876, 0.8153], ["Cu", "2i", 0.3371, 0.4222, 0.2885], ["Si", "2i", 0.2012, 0.7853, 0.5987], ["Si", "2i", 0.4975, 0.2269, 0.8595], ["O", "2i", 0.031, 0.1852, 0.2668], ["O", "2i", 0.1072, 0.8239, 0.4215], ["O", "2i", 0.2075, 0.6516, 0.038], ["O", "2i", 0.2911, 0.5822, 0.5483], ["O", "2i", 0.3028, 0.2276, 0.0177], ["O", "2i", 0.4106, 0.3351, 0.732], ["O", "2i", 0.4662, 0.9821, 0.7184]], "relaxed_in": "r²SCAN+U (U = 3 eV on Cu)", "starting_structure": "a measured one from the Crystallography Open Database"}, "ground_state": {"method": "r²SCAN+U", "program": "dft", "energy_above_hull_meV_per_atom": 22, "magnetic_order": "antiferromagnetic"}, "notes_on_the_results": {"notes": ["The anisotropy is not settled, since second variation couldn't be solved, and self-consistent runs alone aren't made for an order of so low a symmetry. The finest k-mesh has 18 points, with a smearing of 0.05 eV."]}, "run_times": {"this_calculation": ["r²SCAN single point with force-theorem magnetic anisotropy, stopped by an error (50 atoms, 18 k-points, spin-polarised): 73 s on 16 vCPUs (AMD EPYC).", "r²SCAN single point (50 atoms, 18 k-points, spin-polarised): 61 s on 16 vCPUs (AMD EPYC).", "pymatgen, Ewald sums of magnetic dipoles: 1 s on 4 vCPUs (AMD EPYC).", "Together these used 36 vCPU-minutes."]}}